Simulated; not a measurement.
{"material": "TiNi on InGaAs₂(110)", "family": "metallic compounds on III–V and II–VI semiconductors", "design": {"semiconductor": "InGaAs2", "face": "(110)", "contact": "TiNi"}, "name": "TiNi on InGaAs₂(110)", "semiconductor": "InGaAs2", "semiconductor_face": "(110)", "contact": "TiNi", "contact_structure": "relaxed from COD 9010010", "contact_space_group": "P2_1/m", "spin": "none, so any magnetic order is left out", "terminating_element": null, "segregated_element": null, "method": "Periodic cells of alternating semiconductor and contact, each with two interfaces and its own orientation of the contact, which takes the strain. The learned potential PET-MAD chose each cell's endings and arrangement. Our DFT code then relaxed all but the semiconductor's middle in r²SCAN (PAW, 480 eV). A barrier joins r²SCAN's Fermi level to the bulk's HSE06 band edges through the electrostatic potential in that middle, with spin–orbit coupling in the valence edge. It and the interface energy are means of the cell's two interfaces. The interface energy is against the bulk semiconductor and the strained contact, whose strain energy is the learned potential's, at the chemical potentials given, which are in the middle of any range that is left free, and against the pure element for any added atoms. That with no reservoir has each cell at the potentials that favour it least, of those that the two crystals allow with the difference between the two mixed elements held as given. A relaxation has settled once its forces are under 0.12 eV/Å and the next step promises under 0.03 eV, or once they are under 0.35 eV/Å and two steps have gained under 0.03 eV.", "check_against_measurements": {"summary": "This method failed its comparison with measurements on such contacts. Against 47 published barriers of cleanly laid contacts on III–V crystals, nearly all pure metals and two on an antimony-covered face, it was 0.30 eV off (root mean square), and 0.19 eV too low on average. The difference between two contacts on one crystal was 0.22 eV off, which is worse than the 0.17 eV of predicting none, though the difference between two semiconductors under one metal did beat that. These compounds, the ordered alloys and interface energies are unchecked. So these values are this method's, and aren't known to be a real contact's.", "properties": {}}, "notes": ["arsenic's chemical potential is against its layers as r²SCAN relaxed them, which lie much further apart than in grey arsenic", "every interface is clean and at 0 K; the search lets the outer 3 to 4 Å of each crystal mix, which for a reactive metal can take up most or all of the contact, as that may be only 11 Å thick", "the search is short and can miss the lowest arrangement, and the barriers have no image lowering or band bending", "the k-mesh is shifted to leave out the zone's centre, so states at a band's very edge aren't sampled; a negative barrier means that the Fermi level lies in the band, and its size is rough", "VASP supplied the band edges' small steps from the k-mesh to the true extrema, and the spin–orbit shift", "the two mixed elements' chemical potentials differ as the energies of formation of InAs and GaAs do, or as nearly as the contact allows", "InGaAs₂ is an ordered crystal, which stands for the alloy with equal parts"], "caution": "Some of these results are doubtful; see the notes after them.", "electron_barrier_eV": -0.27, "hole_barrier_eV": 0.79, "hse06_band_gap_eV": 0.52, "interface_energy_J_per_m2": 0.24, "interface_energy_with_no_reservoir_J_per_m2": 0.77, "values_are": "means over the cells", "cells_without_a_result": 0, "barrier_standard_error_eV": 0.08, "barrier_standard_error_is": "from the 0.14 eV by which such a contact's cells usually scatter", "chemical_potentials_against_the_elements_eV": {"In": -0.36, "Ga": -0.49, "As": -0.36, "Ti": -0.41, "Ni": -0.41}, "cells": [{"contact_face": "(001)", "contact_strains_percent": [4.5, 1.9], "area_angstrom2": 49.2, "formula": "As28Ga12In12Ni23Ti29", "electron_barrier_eV": -0.33, "hole_barrier_eV": 0.85, "interface_energy_J_per_m2": 0.14, "k_mesh": [4, 4, 1], "largest_force_eV_per_angstrom": 0.086, "relaxation_settled": true, "thickest_mixed_layer_angstrom": 3.3, "contact_atoms": 52, "contact_atoms_over_3.6_angstrom_from_the_semiconductors": 29, "structure_from_the_learned_potential": {"lattice_angstrom": [[4.154, 5.92, 0.0], [-4.154, 5.92, 0.0], [1.245, 1.923, 41.054]], "species": ["Ti", "Ti", "Ti", "Ti", "Ni", "Ni", "Ni", "Ni", "Ni", "As", "Ni", "Ni", "Ti", "Ti", "Ti", "Ti", "Ga", "Ga", "As", "As", "As", "As", "In", "In", "Ga", "Ga", "As", "As", "As", "In", "As", "In", "Ga", "As", "Ga", "As", "As", "In", "As", "In", "Ga", "As", "Ga", "As", "As", "In", "As", "In", "Ga", "As", "Ga", "As", "As", "As", "In", "In", "Ga", "Ga", "As", "As", "As", "Ti", "In", "Ti", "In", "As", "As", "Ti", "As", "Ti", "Ti", "As", "Ti", "Ti", "Ti", "Ti", "Ni", "Ni", "Ni", "Ni", "Ni", "Ni", "Ni", "Ni", "Ti", "Ti", "Ti", "Ti", "Ti", "Ti", "Ti", "Ti", "Ni", "Ni", "Ni", "Ni", "Ni", "Ni", "Ni", "Ni", "Ti", "Ti", "Ti", "Ti"], "cartesian_positions_angstrom": [[0.014, 3.532, -16.27], [0.022, 0.442, -16.139], [0.01, 9.374, -16.075], [0.004, 6.392, -16.025], [2.094, 4.793, -15.493], [-2.072, 4.779, -15.494], [-2.11, 7.997, -15.492], [2.13, 7.982, -15.49], [0.008, 7.943, -14.129], [0.01, 2.151, -14.044], [0.008, 4.745, -13.921], [0.01, 10.755, -13.911], [-2.066, 6.336, -13.607], [2.083, 6.334, -13.601], [2.214, 3.423, -13.343], [-2.191, 3.42, -13.344], [0.008, 5.684, -11.666], [0.011, 11.619, -11.618], [-2.0, 7.381, -11.39], [2.026, 7.38, -11.386], [0.007, 4.569, -9.403], [0.006, 10.501, -9.375], [-2.069, 8.922, -9.262], [2.08, 8.923, -9.26], [0.003, 5.904, -7.28], [0.003, 11.839, -7.266], [-2.07, 7.264, -7.263], [2.078, 7.264, -7.263], [0.0, 10.478, -5.193], [-2.077, 8.88, -5.193], [0.0, 4.557, -5.193], [-2.077, 2.96, -5.193], [-4.154, 5.92, -3.116], [-2.077, 7.283, -3.116], [0.0, 5.92, -3.116], [2.077, 7.283, -3.116], [0.0, 10.478, -1.038], [-2.077, 8.88, -1.038], [0.0, 4.557, -1.038], [-2.077, 2.96, -1.038], [-4.154, 5.92, 1.038], [-2.077, 7.283, 1.038], [0.0, 5.92, 1.038], [2.077, 7.283, 1.038], [0.0, 10.478, 3.116], [-2.077, 8.88, 3.116], [0.0, 4.557, 3.116], [-2.077, 2.96, 3.116], [-4.154, 5.92, 5.193], [-2.077, 7.283, 5.193], [0.0, 5.92, 5.193], [2.077, 7.283, 5.193], [0.04, 4.479, 7.202], [-0.053, 10.507, 7.278], [2.037, 8.898, 7.286], [-2.046, 8.793, 7.325], [-0.06, 5.574, 9.359], [-0.065, 11.864, 9.346], [-2.058, 7.163, 9.428], [1.939, 7.405, 9.592], [-0.832, 10.225, 11.009], [-0.194, 7.891, 11.038], [-0.695, 3.604, 11.076], [2.376, 6.312, 12.12], [-2.695, 7.878, 12.465], [-2.331, 5.062, 12.958], [1.027, 8.048, 13.261], [-0.445, 10.009, 13.624], [1.171, 4.588, 13.717], [-0.934, 3.174, 13.981], [-0.599, 6.406, 14.027], [-0.332, 0.702, 14.338], [1.458, 2.396, 15.696], [-2.798, 5.306, 15.786], [1.077, 8.337, 15.909], [1.312, 5.351, 16.159], [-0.814, 3.845, 16.435], [-0.796, 6.756, 16.439], [-0.784, 9.853, 16.436], [3.26, 7.054, 16.491], [1.247, 7.0, 17.993], [1.255, 9.886, 17.947], [-2.881, 6.87, 17.86], [1.276, 3.712, 17.909], [-0.818, 8.369, 18.475], [3.36, 5.433, 18.463], [-0.821, 2.472, 18.539], [-0.797, 5.396, 18.498], [1.253, 6.979, 20.458], [1.24, 9.916, 20.45], [-2.882, 6.962, 20.398], [1.29, 3.986, 20.408], [-0.809, 8.436, 20.992], [3.347, 5.509, 20.947], [-0.824, 2.536, 21.012], [-0.822, 5.45, 20.958], [1.263, 5.466, 22.405], [1.252, 8.429, 22.537], [-2.896, 5.511, 22.458], [1.266, 2.523, 22.487], [-0.831, 6.941, 23.019], [-0.802, 9.916, 23.012], [3.347, 6.948, 23.028], [-0.836, 3.993, 23.029]]}, "structure_relaxed_in_r2scan": {"lattice_angstrom": [[4.154, 5.92, 0.0], [-4.154, 5.92, 0.0], [1.262, 1.46, 40.972]], "species": ["Ti", "Ti", "Ti", "Ti", "Ni", "Ni", "Ni", "Ni", "Ni", "As", "Ni", "Ni", "Ti", "Ti", "Ti", "Ti", "Ga", "Ga", "As", "As", "As", "As", "In", "In", "Ga", "Ga", "As", "As", "As", "In", "As", "In", "Ga", "As", "Ga", "As", "As", "In", "As", "In", "Ga", "As", "Ga", "As", "As", "In", "As", "In", "Ga", "As", "Ga", "As", "As", "As", "In", "In", "Ga", "Ga", "As", "As", "As", "Ti", "In", "Ti", "In", "As", "As", "Ti", "As", "Ti", "Ti", "As", "Ti", "Ti", "Ti", "Ti", "Ni", "Ni", "Ni", "Ni", "Ni", "Ni", "Ni", "Ni", "Ti", "Ti", "Ti", "Ti", "Ti", "Ti", "Ti", "Ti", "Ni", "Ni", "Ni", "Ni", "Ni", "Ni", "Ni", "Ni", "Ti", "Ti", "Ti", "Ti"], "cartesian_positions_angstrom": [[0.012, 3.552, -16.212], [0.014, 0.435, -16.083], [0.011, 9.388, -16.045], [0.01, 6.416, -15.971], [2.108, 4.761, -15.494], [-2.085, 4.757, -15.495], [-2.099, 7.999, -15.527], [2.122, 7.998, -15.523], [0.011, 7.913, -14.149], [0.012, 2.097, -14.036], [0.011, 4.697, -13.892], [0.012, 10.746, -13.884], [-2.029, 6.29, -13.614], [2.051, 6.29, -13.613], [2.226, 3.338, -13.375], [-2.202, 3.337, -13.374], [0.01, 5.677, -11.65], [0.011, 11.619, -11.618], [-2.013, 7.335, -11.375], [2.034, 7.336, -11.375], [0.006, 4.574, -9.381], [0.007, 10.508, -9.369], [-2.067, 8.917, -9.267], [2.08, 8.917, -9.266], [0.004, 5.896, -7.287], [0.004, 11.829, -7.279], [-2.071, 7.264, -7.252], [2.078, 7.264, -7.252], [0.0, 10.478, -5.193], [-2.077, 8.88, -5.193], [0.0, 4.557, -5.193], [-2.077, 2.96, -5.193], [-4.154, 5.92, -3.116], [-2.077, 7.283, -3.116], [0.0, 5.92, -3.116], [2.077, 7.283, -3.116], [0.0, 10.478, -1.038], [-2.077, 8.88, -1.038], [0.0, 4.557, -1.038], [-2.077, 2.96, -1.038], [-4.154, 5.92, 1.038], [-2.077, 7.283, 1.038], [0.0, 5.92, 1.038], [2.077, 7.283, 1.038], [0.0, 10.478, 3.116], [-2.077, 8.88, 3.116], [0.0, 4.557, 3.116], [-2.077, 2.96, 3.116], [-4.154, 5.92, 5.193], [-2.077, 7.283, 5.193], [0.0, 5.92, 5.193], [2.077, 7.283, 5.193], [0.012, 4.496, 7.189], [-0.058, 10.484, 7.246], [2.033, 8.883, 7.3], [-2.078, 8.786, 7.364], [-0.107, 5.618, 9.34], [-0.083, 11.789, 9.349], [-2.126, 7.185, 9.495], [1.937, 7.309, 9.51], [-0.904, 10.199, 10.998], [-0.066, 7.906, 11.003], [-0.598, 3.633, 11.095], [2.289, 6.269, 12.157], [-2.627, 7.826, 12.449], [-2.342, 5.002, 12.922], [1.028, 8.068, 13.25], [-0.466, 9.987, 13.608], [1.15, 4.548, 13.662], [-0.912, 3.176, 14.03], [-0.592, 6.376, 14.009], [-0.366, 0.677, 14.333], [1.533, 2.37, 15.685], [-2.809, 5.302, 15.768], [1.03, 8.312, 15.918], [1.388, 5.371, 16.086], [-0.789, 3.89, 16.396], [-0.775, 6.681, 16.444], [-0.777, 9.856, 16.432], [3.268, 7.095, 16.48], [1.261, 6.947, 17.979], [1.271, 9.897, 17.943], [-2.858, 6.878, 17.862], [1.293, 3.776, 17.924], [-0.8, 8.388, 18.45], [3.402, 5.453, 18.442], [-0.804, 2.482, 18.478], [-0.795, 5.411, 18.496], [1.273, 7.057, 20.432], [1.264, 9.998, 20.44], [-2.873, 7.033, 20.394], [1.3, 4.053, 20.412], [-0.796, 8.487, 20.956], [3.37, 5.57, 20.932], [-0.802, 2.578, 20.973], [-0.813, 5.542, 20.952], [1.281, 5.546, 22.394], [1.27, 8.508, 22.52], [-2.88, 5.621, 22.494], [1.281, 2.535, 22.505], [-0.763, 6.961, 23.014], [-0.79, 9.934, 22.946], [3.314, 6.962, 23.014], [-0.813, 4.009, 22.951]]}}, {"contact_face": "(001)", "contact_strains_percent": [5.2, 1.2], "area_angstrom2": 73.8, "formula": "As39Ga19In18Ni37Ti47", "electron_barrier_eV": -0.19, "hole_barrier_eV": 0.71, "interface_energy_J_per_m2": 0.15, "rough_electron_barriers_at_the_semiconductors_upper_and_lower_faces_from_the_field_in_its_middle_eV": [-0.31, -0.06], "k_mesh": [4, 4, 1], "largest_force_eV_per_angstrom": 0.118, "relaxation_settled": true, "thickest_mixed_layer_angstrom": 1.6, "contact_atoms": 84, "contact_atoms_over_3.6_angstrom_from_the_semiconductors": 51, "structure_from_the_learned_potential": {"lattice_angstrom": [[4.154, 5.92, 0.0], [-8.308, 5.92, 0.0], [-2.634, -0.96, 41.655]], "species": ["Ni", "Ni", "Ni", "Ni", "Ni", "Ni", "Ti", "Ti", "Ti", "Ti", "Ti", "Ti", "Ti", "Ti", "Ti", "Ti", "Ti", "As", "As", "Ti", "As", "As", "Ga", "Ti", "As", "As", "In", "In", "In", "As", "Ga", "Ga", "Ga", "As", "As", "As", "In", "As", "In", "As", "In", "Ga", "As", "Ga", "As", "Ga", "As", "As", "In", "As", "In", "As", "In", "Ga", "As", "Ga", "As", "Ga", "As", "As", "In", "As", "In", "As", "In", "Ga", "As", "Ga", "As", "Ga", "As", "As", "As", "As", "In", "In", "In", "Ga", "Ga", "Ga", "As", "As", "As", "As", "In", "As", "In", "In", "As", "Ti", "Ti", "Ni", "Ga", "Ti", "As", "Ti", "Ga", "Ga", "As", "As", "Ti", "Ti", "Ti", "Ti", "Ti", "Ti", "Ni", "Ni", "Ni", "Ni", "Ni", "Ni", "Ni", "Ni", "Ni", "Ni", "Ni", "Ni", "Ti", "Ti", "Ti", "Ti", "Ti", "Ti", "Ti", "Ti", "Ti", "Ti", "Ti", "Ti", "Ni", "Ni", "Ni", "Ni", "Ni", "Ni", "Ni", "Ni", "Ni", "Ni", "Ni", "Ni", "Ti", "Ti", "Ti", "Ti", "Ti", "Ti", "Ti", "Ti", "Ti", "Ti", "Ti", "Ti", "Ni", "Ni", "Ni", "Ni", "Ni", "Ni"], "cartesian_positions_angstrom": [[-3.626, 6.419, -14.49], [-2.122, 2.479, -14.553], [-0.932, 7.414, -14.508], [0.517, 3.498, -14.46], [-5.228, 10.345, -14.384], [-6.136, 5.486, -14.343], [-2.958, 9.032, -14.128], [-0.069, 0.866, -14.05], [-1.564, 4.959, -14.016], [1.204, 6.04, -13.978], [-4.286, 3.839, -13.822], [-5.72, 7.914, -13.477], [-1.923, 2.387, -12.156], [-3.742, 6.126, -12.024], [-1.086, 7.443, -12.075], [0.622, 3.722, -12.004], [-5.078, 10.788, -11.765], [-3.699, 8.585, -11.805], [0.61, 1.23, -11.598], [-6.374, 4.962, -11.551], [-1.598, 4.947, -11.432], [1.095, 6.184, -11.332], [-4.027, 3.646, -11.064], [-5.684, 8.021, -10.24], [-4.702, 5.647, -9.64], [-4.247, 10.264, -9.299], [-2.069, 8.656, -9.432], [-2.047, 2.273, -9.462], [0.738, 4.085, -9.146], [-6.297, 7.484, -7.522], [-4.048, 11.771, -7.289], [0.034, 5.784, -7.264], [-4.264, 6.081, -7.169], [-2.014, 7.209, -7.268], [2.115, 7.156, -7.145], [-4.154, 4.557, -5.193], [-2.077, 8.88, -5.193], [-4.154, 10.478, -5.193], [-6.231, 8.88, -5.193], [0.0, 4.557, -5.193], [-2.077, 2.96, -5.193], [-4.154, 5.92, -3.116], [-2.077, 7.283, -3.116], [-8.308, 5.92, -3.116], [-6.231, 7.283, -3.116], [0.0, 5.92, -3.116], [2.077, 7.283, -3.116], [-4.154, 4.557, -1.038], [-2.077, 8.88, -1.038], [-4.154, 10.478, -1.038], [-6.231, 8.88, -1.038], [0.0, 4.557, -1.038], [-2.077, 2.96, -1.038], [-4.154, 5.92, 1.038], [-2.077, 7.283, 1.038], [-8.308, 5.92, 1.038], [-6.231, 7.283, 1.038], [0.0, 5.92, 1.038], [2.077, 7.283, 1.038], [-4.154, 4.557, 3.116], [-2.077, 8.88, 3.116], [-4.154, 10.478, 3.116], [-6.231, 8.88, 3.116], [0.0, 4.557, 3.116], [-2.077, 2.96, 3.116], [-4.154, 5.92, 5.193], [-2.077, 7.283, 5.193], [-8.308, 5.92, 5.193], [-6.231, 7.283, 5.193], [0.0, 5.92, 5.193], [2.077, 7.283, 5.193], [-0.004, 4.548, 7.237], [-4.168, 4.499, 7.246], [-4.143, 10.5, 7.338], [-6.212, 8.907, 7.245], [-2.073, 2.95, 7.25], [-2.107, 8.845, 7.3], [-0.025, 5.941, 9.252], [-4.171, 5.828, 9.298], [-4.14, 11.878, 9.411], [-6.174, 7.269, 9.308], [2.054, 7.278, 9.359], [-2.14, 7.244, 9.426], [0.213, 4.488, 11.21], [-2.069, 3.108, 11.265], [-4.331, 4.506, 11.443], [-5.959, 8.621, 11.527], [-2.352, 8.654, 11.665], [-3.997, 11.02, 11.8], [-5.987, 5.585, 13.15], [0.226, 3.551, 13.44], [-0.194, 0.531, 13.727], [-3.346, 6.912, 13.691], [-4.46, 9.331, 13.798], [-1.962, 2.078, 13.767], [-3.254, 4.314, 14.043], [1.842, 5.498, 14.423], [-0.982, 5.634, 14.396], [-6.661, 7.606, 14.617], [-1.581, 9.515, 14.632], [-4.905, 6.09, 15.932], [0.562, 7.889, 15.886], [-3.484, 10.957, 15.999], [-0.846, 2.94, 16.071], [-2.178, 7.078, 16.244], [2.078, 3.746, 16.314], [-2.901, 4.517, 16.57], [-4.101, 8.499, 16.617], [0.111, 5.407, 16.532], [2.678, 6.363, 16.627], [-7.148, 7.388, 16.874], [-1.296, 9.455, 16.852], [-4.692, 10.413, 18.158], [-0.54, 7.428, 18.111], [0.439, 3.461, 18.192], [-6.255, 5.481, 18.149], [-3.649, 6.451, 18.124], [-2.192, 2.486, 18.031], [-5.599, 7.974, 18.716], [-1.45, 5.053, 18.57], [-0.125, 1.011, 18.791], [-2.754, 8.87, 18.724], [-4.134, 4.021, 18.771], [1.383, 5.836, 18.646], [-4.811, 10.345, 20.65], [-0.641, 7.339, 20.61], [0.633, 3.572, 20.676], [-6.255, 5.492, 20.592], [-3.516, 6.51, 20.647], [-2.107, 2.518, 20.544], [-5.659, 7.95, 21.183], [-1.544, 4.956, 21.104], [-0.008, 1.054, 21.224], [-2.65, 8.933, 21.175], [-4.202, 3.982, 21.204], [1.545, 5.975, 21.154], [-3.402, 10.912, 22.665], [0.723, 7.911, 22.65], [2.131, 4.014, 22.727], [-4.95, 5.984, 22.677], [-2.034, 6.947, 22.657], [-0.837, 3.008, 22.646], [-4.14, 8.435, 23.17], [-0.003, 5.424, 23.124], [-6.984, 7.529, 23.269], [-1.375, 9.394, 23.253], [-2.823, 4.533, 23.204], [2.783, 6.431, 23.282], [-3.47, 10.893, 25.142], [0.728, 7.884, 25.11], [2.082, 3.976, 25.22], [-4.928, 6.06, 25.134], [-2.08, 6.927, 25.138], [-0.75, 3.05, 25.137], [-4.028, 8.489, 25.672], [-0.012, 5.44, 25.63], [-7.14, 7.431, 25.777], [-1.406, 9.397, 25.681], [-2.86, 4.497, 25.654], [2.88, 6.48, 25.79]]}, "structure_relaxed_in_r2scan": {"lattice_angstrom": [[4.154, 5.92, 0.0], [-8.308, 5.92, 0.0], [-2.627, -0.952, 41.638]], "species": ["Ni", "Ni", "Ni", "Ni", "Ni", "Ni", "Ti", "Ti", "Ti", "Ti", "Ti", "Ti", "Ti", "Ti", "Ti", "Ti", "Ti", "As", "As", "Ti", "As", "As", "Ga", "Ti", "As", "As", "In", "In", "In", "As", "Ga", "Ga", "Ga", "As", "As", "As", "In", "As", "In", "As", "In", "Ga", "As", "Ga", "As", "Ga", "As", "As", "In", "As", "In", "As", "In", "Ga", "As", "Ga", "As", "Ga", "As", "As", "In", "As", "In", "As", "In", "Ga", "As", "Ga", "As", "Ga", "As", "As", "As", "As", "In", "In", "In", "Ga", "Ga", "Ga", "As", "As", "As", "As", "In", "As", "In", "In", "As", "Ti", "Ti", "Ni", "Ga", "Ti", "As", "Ti", "Ga", "Ga", "As", "As", "Ti", "Ti", "Ti", "Ti", "Ti", "Ti", "Ni", "Ni", "Ni", "Ni", "Ni", "Ni", "Ni", "Ni", "Ni", "Ni", "Ni", "Ni", "Ti", "Ti", "Ti", "Ti", "Ti", "Ti", "Ti", "Ti", "Ti", "Ti", "Ti", "Ti", "Ni", "Ni", "Ni", "Ni", "Ni", "Ni", "Ni", "Ni", "Ni", "Ni", "Ni", "Ni", "Ti", "Ti", "Ti", "Ti", "Ti", "Ti", "Ti", "Ti", "Ti", "Ti", "Ti", "Ti", "Ni", "Ni", "Ni", "Ni", "Ni", "Ni"], "cartesian_positions_angstrom": [[-3.606, 6.405, -14.48], [-2.099, 2.494, -14.55], [-0.961, 7.39, -14.529], [0.52, 3.474, -14.462], [-5.288, 10.326, -14.332], [-6.096, 5.484, -14.333], [-2.977, 9.056, -14.109], [-0.062, 0.811, -14.02], [-1.536, 4.963, -14.046], [1.192, 6.08, -13.979], [-4.285, 3.806, -13.876], [-5.738, 7.892, -13.501], [-1.88, 2.376, -12.161], [-3.782, 6.152, -12.034], [-1.118, 7.488, -12.09], [0.613, 3.717, -12.02], [-5.141, 10.768, -11.751], [-3.735, 8.608, -11.819], [0.622, 1.232, -11.599], [-6.339, 4.981, -11.601], [-1.616, 4.961, -11.445], [1.05, 6.23, -11.299], [-3.984, 3.646, -11.09], [-5.668, 8.01, -10.258], [-4.734, 5.636, -9.661], [-4.264, 10.249, -9.287], [-2.055, 8.651, -9.433], [-1.993, 2.303, -9.453], [0.86, 4.129, -9.176], [-6.319, 7.481, -7.496], [-4.07, 11.777, -7.302], [0.031, 5.784, -7.285], [-4.269, 6.079, -7.206], [-2.022, 7.208, -7.255], [2.099, 7.158, -7.13], [-4.154, 4.557, -5.193], [-2.077, 8.88, -5.193], [-4.154, 10.478, -5.193], [-6.231, 8.88, -5.193], [0.0, 4.557, -5.193], [-2.077, 2.96, -5.193], [-4.154, 5.92, -3.116], [-2.077, 7.283, -3.116], [-8.308, 5.92, -3.116], [-6.231, 7.283, -3.116], [0.0, 5.92, -3.116], [2.077, 7.283, -3.116], [-4.154, 4.557, -1.038], [-2.077, 8.88, -1.038], [-4.154, 10.478, -1.038], [-6.231, 8.88, -1.038], [0.0, 4.557, -1.038], [-2.077, 2.96, -1.038], [-4.154, 5.92, 1.038], [-2.077, 7.283, 1.038], [-8.308, 5.92, 1.038], [-6.231, 7.283, 1.038], [0.0, 5.92, 1.038], [2.077, 7.283, 1.038], [-4.154, 4.557, 3.116], [-2.077, 8.88, 3.116], [-4.154, 10.478, 3.116], [-6.231, 8.88, 3.116], [0.0, 4.557, 3.116], [-2.077, 2.96, 3.116], [-4.154, 5.92, 5.193], [-2.077, 7.283, 5.193], [-8.308, 5.92, 5.193], [-6.231, 7.283, 5.193], [0.0, 5.92, 5.193], [2.077, 7.283, 5.193], [-0.004, 4.551, 7.227], [-4.176, 4.499, 7.233], [-4.148, 10.51, 7.329], [-6.212, 8.898, 7.264], [-2.077, 2.946, 7.269], [-2.117, 8.837, 7.313], [-0.026, 5.94, 9.251], [-4.192, 5.803, 9.315], [-4.144, 11.873, 9.452], [-6.182, 7.268, 9.313], [2.052, 7.287, 9.369], [-2.155, 7.218, 9.405], [0.212, 4.481, 11.199], [-2.09, 3.115, 11.302], [-4.375, 4.451, 11.428], [-5.923, 8.653, 11.513], [-2.33, 8.596, 11.684], [-3.97, 11.051, 11.847], [-5.959, 5.607, 13.223], [0.214, 3.536, 13.43], [-0.21, 0.461, 13.83], [-3.331, 6.869, 13.687], [-4.398, 9.306, 13.783], [-1.932, 2.077, 13.808], [-3.235, 4.314, 14.087], [1.759, 5.502, 14.405], [-0.937, 5.672, 14.347], [-6.649, 7.622, 14.606], [-1.564, 9.474, 14.623], [-4.922, 6.114, 15.968], [0.551, 7.937, 15.876], [-3.45, 10.964, 16.005], [-0.852, 3.016, 16.07], [-2.173, 7.079, 16.223], [2.114, 3.724, 16.274], [-2.923, 4.527, 16.598], [-4.069, 8.519, 16.68], [0.149, 5.436, 16.521], [2.709, 6.397, 16.578], [-7.181, 7.396, 16.867], [-1.321, 9.464, 16.871], [-4.739, 10.431, 18.158], [-0.567, 7.433, 18.111], [0.48, 3.495, 18.176], [-6.267, 5.495, 18.174], [-3.606, 6.474, 18.138], [-2.172, 2.499, 18.06], [-5.586, 7.96, 18.689], [-1.428, 5.065, 18.57], [-0.115, 1.019, 18.77], [-2.766, 8.9, 18.729], [-4.14, 4.03, 18.734], [1.386, 5.884, 18.598], [-4.844, 10.374, 20.647], [-0.662, 7.368, 20.613], [0.639, 3.566, 20.636], [-6.262, 5.5, 20.619], [-3.505, 6.492, 20.636], [-2.103, 2.528, 20.572], [-5.623, 7.957, 21.16], [-1.49, 4.97, 21.1], [-0.033, 1.048, 21.216], [-2.705, 8.936, 21.166], [-4.196, 3.982, 21.187], [1.47, 5.973, 21.13], [-3.426, 10.916, 22.66], [0.721, 7.923, 22.637], [2.062, 3.998, 22.706], [-4.904, 5.984, 22.662], [-2.076, 6.947, 22.647], [-0.777, 3.01, 22.648], [-4.153, 8.453, 23.164], [-0.016, 5.446, 23.151], [-6.97, 7.496, 23.238], [-1.386, 9.401, 23.213], [-2.795, 4.511, 23.178], [2.767, 6.428, 23.244], [-3.465, 10.884, 25.175], [0.726, 7.891, 25.111], [2.077, 3.97, 25.211], [-4.914, 6.049, 25.121], [-2.081, 6.941, 25.136], [-0.731, 3.052, 25.163], [-4.072, 8.484, 25.638], [0.021, 5.444, 25.631], [-7.123, 7.429, 25.726], [-1.397, 9.4, 25.649], [-2.825, 4.49, 25.624], [2.855, 6.458, 25.737]]}}, {"contact_face": "(011)", "contact_strains_percent": [1.9, 1.4], "area_angstrom2": 73.8, "formula": "As38Ga17In18Ni33Ti40", "electron_barrier_eV": -0.29, "hole_barrier_eV": 0.81, "interface_energy_J_per_m2": 0.45, "rough_electron_barriers_at_the_semiconductors_upper_and_lower_faces_from_the_field_in_its_middle_eV": [-0.14, -0.44], "k_mesh": [4, 2, 1], "largest_force_eV_per_angstrom": 0.054, "relaxation_settled": true, "thickest_mixed_layer_angstrom": 1.9, "contact_atoms": 73, "contact_atoms_over_3.6_angstrom_from_the_semiconductors": 41, "structure_from_the_learned_potential": {"lattice_angstrom": [[0.0, 5.92, 0.0], [-12.462, 0.0, 0.0], [2.854, -0.785, 38.334]], "species": ["Ti", "Ti", "Ti", "Ti", "Ti", "Ti", "Ti", "Ti", "Ni", "Ni", "Ni", "Ni", "Ni", "Ni", "Ni", "Ni", "Ga", "Ti", "Ga", "Ti", "Ti", "Ti", "Ti", "Ti", "As", "As", "Ni", "As", "As", "In", "As", "In", "In", "Ga", "Ga", "Ga", "As", "As", "As", "As", "In", "As", "In", "As", "In", "Ga", "As", "Ga", "As", "Ga", "As", "As", "In", "As", "In", "As", "In", "Ga", "As", "Ga", "As", "Ga", "As", "As", "In", "As", "In", "As", "In", "Ga", "As", "Ga", "As", "Ga", "As", "As", "As", "As", "In", "In", "In", "Ga", "Ga", "Ga", "As", "As", "As", "In", "Ti", "Ti", "In", "In", "As", "As", "As", "As", "As", "As", "Ti", "Ti", "Ti", "Ti", "Ti", "Ti", "Ti", "Ti", "Ni", "Ni", "Ni", "Ni", "Ni", "Ni", "Ni", "Ni", "Ti", "Ti", "Ti", "Ti", "Ti", "Ti", "Ti", "Ti", "Ni", "Ni", "Ni", "Ni", "Ni", "Ni", "Ni", "Ni", "Ti", "Ti", "Ti", "Ti", "Ti", "Ti", "Ti", "Ti", "Ni", "Ni", "Ni", "Ni", "Ni", "Ni", "Ni", "Ni"], "cartesian_positions_angstrom": [[-9.839, 4.912, -15.277], [-3.622, 3.053, -15.068], [-3.499, 6.034, -14.904], [-9.706, 1.928, -14.942], [-0.668, 4.756, -15.022], [-6.87, 3.175, -14.979], [-0.661, 1.855, -14.813], [-6.994, 0.18, -14.75], [-11.402, 3.588, -13.711], [-11.389, 6.223, -13.702], [-5.177, 4.437, -13.524], [-5.214, 1.645, -13.509], [-8.934, 3.827, -13.318], [-2.614, 4.241, -13.208], [-2.683, 1.773, -13.175], [-9.006, 6.199, -13.106], [-1.003, 5.941, -12.693], [-7.671, 2.087, -12.576], [-10.456, 2.0, -12.177], [-0.743, 3.093, -12.09], [-7.159, 5.023, -11.971], [-3.95, 5.851, -11.883], [-10.477, 4.867, -11.681], [-4.14, 3.032, -11.6], [-5.919, 1.191, -11.098], [-2.128, 1.337, -10.82], [-1.94, 4.841, -10.784], [-8.442, 4.624, -9.573], [-12.289, 4.75, -9.562], [-10.437, 2.678, -9.55], [-4.096, 4.664, -9.426], [-6.31, 3.09, -9.237], [-1.922, 3.13, -8.882], [-8.338, 5.841, -7.336], [-12.376, 5.867, -7.285], [-4.199, 5.943, -7.248], [-10.361, 1.359, -7.31], [-6.283, 1.353, -7.285], [-2.029, 1.255, -7.155], [-8.308, 4.557, -5.193], [-10.385, 2.96, -5.193], [-4.154, 4.557, -5.193], [-6.231, 2.96, -5.193], [-12.462, 4.557, -5.193], [-2.077, 2.96, -5.193], [-8.308, 0.0, -3.116], [-10.385, 1.363, -3.116], [-4.154, 0.0, -3.116], [-6.231, 1.363, -3.116], [-12.462, 0.0, -3.116], [-2.077, 1.363, -3.116], [-8.308, 4.557, -1.038], [-10.385, 2.96, -1.038], [-4.154, 4.557, -1.038], [-6.231, 2.96, -1.038], [-12.462, 4.557, -1.038], [-2.077, 2.96, -1.038], [-8.308, 0.0, 1.038], [-10.385, 1.363, 1.038], [-4.154, 0.0, 1.038], [-6.231, 1.363, 1.038], [-12.462, 0.0, 1.038], [-2.077, 1.363, 1.038], [-8.308, 4.557, 3.116], [-10.385, 2.96, 3.116], [-4.154, 4.557, 3.116], [-6.231, 2.96, 3.116], [-12.462, 4.557, 3.116], [-2.077, 2.96, 3.116], [-8.308, 0.0, 5.193], [-10.385, 1.363, 5.193], [-4.154, 0.0, 5.193], [-6.231, 1.363, 5.193], [-12.462, 0.0, 5.193], [-2.077, 1.363, 5.193], [-8.312, 4.406, 7.11], [-0.024, 4.555, 7.229], [-4.15, 4.61, 7.342], [-2.11, 2.971, 7.281], [-10.467, 2.91, 7.312], [-6.161, 2.892, 7.355], [-8.23, 5.898, 8.955], [-0.087, 5.83, 9.32], [-4.081, 5.993, 9.427], [-1.998, 1.5, 9.452], [-6.235, 1.35, 9.512], [-10.142, 1.468, 9.598], [-8.871, 3.837, 10.766], [-8.07, 1.123, 11.426], [-11.137, 5.783, 11.471], [-0.804, 2.253, 11.847], [-3.776, 5.13, 11.97], [-0.921, 5.128, 12.426], [-6.508, 5.434, 12.512], [-6.823, 2.797, 12.714], [-3.781, 2.347, 13.045], [-10.261, 3.924, 13.23], [-10.049, 1.102, 13.246], [-2.057, 0.88, 14.274], [-8.331, 5.372, 14.304], [-2.121, 3.882, 14.319], [-5.63, 1.0, 14.424], [-5.497, 3.987, 14.524], [-11.906, 5.406, 14.555], [-8.424, 2.478, 14.59], [-11.891, 2.409, 14.656], [-3.806, 5.508, 15.531], [-3.814, 2.305, 15.546], [-10.088, 0.812, 15.711], [-10.096, 4.104, 15.724], [-1.377, 2.376, 16.177], [-7.579, 0.849, 16.163], [-1.386, 5.42, 16.196], [-7.578, 4.043, 16.207], [-5.878, 2.431, 17.168], [-5.793, 5.403, 17.294], [-12.124, 3.93, 17.291], [-12.096, 0.953, 17.363], [-3.058, 3.897, 17.406], [-9.286, 2.456, 17.496], [-3.0, 0.958, 17.537], [-9.219, 5.407, 17.613], [-7.496, 3.835, 18.668], [-7.48, 1.027, 18.635], [-1.298, 5.328, 18.679], [-1.306, 2.514, 18.685], [-11.263, 5.372, 19.183], [-11.258, 2.52, 19.139], [-4.983, 1.012, 19.123], [-4.983, 3.804, 19.092], [-9.475, 3.983, 20.329], [-9.52, 1.035, 20.227], [-3.292, 5.332, 20.236], [-3.232, 2.377, 20.342], [-6.659, 5.403, 20.392], [-6.611, 2.414, 20.517], [-0.474, 0.956, 20.486], [-0.403, 3.934, 20.598], [-4.898, 3.938, 21.601], [-4.923, 0.807, 21.648], [-11.17, 5.557, 21.678], [-11.156, 2.401, 21.623], [-8.642, 5.641, 22.096], [-8.632, 2.447, 22.109], [-2.431, 0.714, 22.218], [-2.417, 3.935, 22.211]]}, "structure_relaxed_in_r2scan": {"lattice_angstrom": [[0.0, 5.92, 0.0], [-12.462, 0.0, 0.0], [2.875, -0.811, 38.308]], "species": ["Ti", "Ti", "Ti", "Ti", "Ti", "Ti", "Ti", "Ti", "Ni", "Ni", "Ni", "Ni", "Ni", "Ni", "Ni", "Ni", "Ga", "Ti", "Ga", "Ti", "Ti", "Ti", "Ti", "Ti", "As", "As", "Ni", "As", "As", "In", "As", "In", "In", "Ga", "Ga", "Ga", "As", "As", "As", "As", "In", "As", "In", "As", "In", "Ga", "As", "Ga", "As", "Ga", "As", "As", "In", "As", "In", "As", "In", "Ga", "As", "Ga", "As", "Ga", "As", "As", "In", "As", "In", "As", "In", "Ga", "As", "Ga", "As", "Ga", "As", "As", "As", "As", "In", "In", "In", "Ga", "Ga", "Ga", "As", "As", "As", "In", "Ti", "Ti", "In", "In", "As", "As", "As", "As", "As", "As", "Ti", "Ti", "Ti", "Ti", "Ti", "Ti", "Ti", "Ti", "Ni", "Ni", "Ni", "Ni", "Ni", "Ni", "Ni", "Ni", "Ti", "Ti", "Ti", "Ti", "Ti", "Ti", "Ti", "Ti", "Ni", "Ni", "Ni", "Ni", "Ni", "Ni", "Ni", "Ni", "Ti", "Ti", "Ti", "Ti", "Ti", "Ti", "Ti", "Ti", "Ni", "Ni", "Ni", "Ni", "Ni", "Ni", "Ni", "Ni"], "cartesian_positions_angstrom": [[-9.851, 4.928, -15.239], [-3.64, 3.074, -15.056], [-3.519, 6.057, -14.901], [-9.702, 1.949, -14.93], [-0.697, 4.778, -14.99], [-6.912, 3.179, -14.977], [-0.663, 1.885, -14.797], [-7.021, 0.209, -14.721], [-11.4, 3.643, -13.675], [-11.376, 6.235, -13.694], [-5.189, 4.411, -13.489], [-5.222, 1.605, -13.514], [-8.96, 3.836, -13.282], [-2.611, 4.254, -13.218], [-2.663, 1.788, -13.192], [-8.988, 6.218, -13.135], [-0.966, 5.968, -12.649], [-7.622, 2.14, -12.54], [-10.42, 2.006, -12.168], [-0.737, 3.115, -12.097], [-7.203, 4.994, -11.946], [-3.925, 5.808, -11.853], [-10.43, 4.898, -11.655], [-4.203, 2.99, -11.604], [-5.922, 1.076, -11.095], [-2.134, 1.352, -10.828], [-1.872, 4.853, -10.767], [-8.462, 4.611, -9.541], [-12.268, 4.734, -9.508], [-10.428, 2.665, -9.549], [-4.043, 4.621, -9.416], [-6.317, 3.071, -9.341], [-1.889, 3.121, -8.879], [-8.337, 5.855, -7.352], [-12.373, 5.868, -7.294], [-4.218, 5.932, -7.282], [-10.364, 1.362, -7.29], [-6.283, 1.382, -7.311], [-2.044, 1.243, -7.148], [-8.308, 4.557, -5.193], [-10.385, 2.96, -5.193], [-4.154, 4.557, -5.193], [-6.231, 2.96, -5.193], [-12.462, 4.557, -5.193], [-2.077, 2.96, -5.193], [-8.308, 0.0, -3.116], [-10.385, 1.363, -3.116], [-4.154, 0.0, -3.116], [-6.231, 1.363, -3.116], [-12.462, 0.0, -3.116], [-2.077, 1.363, -3.116], [-8.308, 4.557, -1.038], [-10.385, 2.96, -1.038], [-4.154, 4.557, -1.038], [-6.231, 2.96, -1.038], [-12.462, 4.557, -1.038], [-2.077, 2.96, -1.038], [-8.308, 0.0, 1.038], [-10.385, 1.363, 1.038], [-4.154, 0.0, 1.038], [-6.231, 1.363, 1.038], [-12.462, 0.0, 1.038], [-2.077, 1.363, 1.038], [-8.308, 4.557, 3.116], [-10.385, 2.96, 3.116], [-4.154, 4.557, 3.116], [-6.231, 2.96, 3.116], [-12.462, 4.557, 3.116], [-2.077, 2.96, 3.116], [-8.308, 0.0, 5.193], [-10.385, 1.363, 5.193], [-4.154, 0.0, 5.193], [-6.231, 1.363, 5.193], [-12.462, 0.0, 5.193], [-2.077, 1.363, 5.193], [-8.314, 4.423, 7.115], [-0.017, 4.545, 7.208], [-4.157, 4.618, 7.324], [-2.117, 2.979, 7.286], [-10.447, 2.898, 7.339], [-6.165, 2.889, 7.378], [-8.235, 5.938, 8.974], [-0.11, 5.83, 9.302], [-4.082, 5.983, 9.452], [-2.001, 1.522, 9.446], [-6.24, 1.354, 9.527], [-10.115, 1.531, 9.661], [-8.853, 3.863, 10.714], [-8.068, 1.12, 11.538], [-11.112, 5.745, 11.437], [-0.845, 2.279, 11.857], [-3.719, 5.079, 11.958], [-0.928, 5.139, 12.405], [-6.416, 5.456, 12.458], [-6.935, 2.904, 12.747], [-3.789, 2.379, 13.04], [-10.343, 3.894, 13.174], [-10.027, 1.006, 13.242], [-2.08, 0.884, 14.259], [-8.295, 5.292, 14.227], [-2.085, 3.891, 14.348], [-5.652, 1.037, 14.372], [-5.454, 4.014, 14.495], [-11.901, 5.402, 14.529], [-8.51, 2.44, 14.581], [-11.885, 2.37, 14.558], [-3.85, 5.567, 15.558], [-3.81, 2.303, 15.561], [-10.098, 0.756, 15.708], [-10.09, 4.073, 15.724], [-1.355, 2.343, 16.148], [-7.593, 0.8, 16.13], [-1.396, 5.493, 16.185], [-7.578, 4.018, 16.207], [-5.872, 2.41, 17.123], [-5.803, 5.378, 17.26], [-12.124, 3.95, 17.222], [-12.037, 0.964, 17.338], [-3.028, 3.911, 17.384], [-9.272, 2.435, 17.481], [-2.983, 0.986, 17.542], [-9.199, 5.375, 17.598], [-7.494, 3.796, 18.657], [-7.49, 1.006, 18.606], [-1.281, 5.353, 18.659], [-1.298, 2.532, 18.658], [-11.241, 5.379, 19.17], [-11.236, 2.561, 19.108], [-4.986, 0.973, 19.103], [-4.968, 3.774, 19.054], [-9.453, 3.985, 20.334], [-9.528, 1.045, 20.219], [-3.289, 5.311, 20.218], [-3.243, 2.365, 20.319], [-6.66, 5.374, 20.378], [-6.6, 2.377, 20.522], [-0.455, 0.973, 20.46], [-0.394, 3.955, 20.58], [-4.903, 3.935, 21.565], [-4.899, 0.779, 21.617], [-11.167, 5.564, 21.671], [-11.153, 2.421, 21.597], [-8.624, 5.649, 22.092], [-8.623, 2.445, 22.116], [-2.41, 0.716, 22.2], [-2.415, 3.907, 22.193]]}}], "notes_on_the_results": {"notes": ["in cells 1 and 3 the two interfaces together are rich in the semiconductor's anions, as the search could choose among a face's endings and add atoms; a real contact with fewer to draw on could have another barrier", "at electron barriers under 0.17 eV the Fermi level is inside r²SCAN's own conduction band, whose electrons may hold the barrier up", "in all of its cells the two crystals have mixed, so the interface isn't abrupt: the barrier there is that of the mixed layer found, and not of the contact's own crystal and face, and the interface energy includes the heat of that reaction, as far as this thin cell and short search let it go", "the search could add or remove atoms at the chemical potentials given, as if from a reservoir, and the interface energy includes what that gained; had the two crystals been their only source, with pure elements left over or the alloy's proportions shifted, the same cells would give 0.77 J/m², or less if those elements reacted in turn", "the calculated gap is 0.2 to 0.4 eV narrower than the measured one"]}, "run_times": ["structure search with the learned potential PET-MAD, 5 runs (92 to 196 atoms): 535 to 1,307 s each on 16 vCPUs (AMD EPYC).", "r²SCAN relaxation in our DFT code, 3 runs (104 to 160 atoms): 145 to 358 s each on 16 vCPUs (AMD EPYC, Intel Xeon).", "r²SCAN single point in our DFT code (104 atoms): 459 s on 16 vCPUs (AMD EPYC).", "r²SCAN single point in our DFT code (160 atoms): 200 s on 60 vCPUs (Intel Xeon).", "r²SCAN single point in our DFT code (146 atoms): 187 s on 16 vCPUs (Intel Xeon)."]}